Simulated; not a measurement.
{"formula": "Mn9Au31", "space_group": "P4/m", "property": "magnetic moments under pressure", "method": {"name": "r²SCAN, from cells of slightly less and more volume with the shape and atoms relaxed, at 0 K", "program": "dft", "known_error": "In our tests of r²SCAN on three strongly magnetic metals, the net moment's fall with pressure was within 12% of the measured one in two of them, but three times too small in YFe₂, and in 29 crystals whose d ln m/d ln V was 1 or more, another meta-GGA found no magnetic order in half, and typically differed by a factor of two in the rest."}, "notes": ["The values leave out spin–orbit coupling.", "The remaining notes are on the crystal's structure and ground state.", "r²SCAN can give a metal moments that are too large, or that the real one lacks, and can choose the wrong order."], "caution": "The crystal's structure or ground state is in some doubt; see the notes after the results.", "structure": {"cell": {"a": 12.986, "c": 4.034}, "sites": [["Mn", "1a", 0, 0, 0], ["Mn", "4j", 0.2975, 0.3981, 0], ["Mn", "4k", 0.0502, 0.6517, 0.5], ["Au", "1c", 0.5, 0.5, 0], ["Au", "2e", 0, 0.5, 0], ["Au", "4j", 0.0986, 0.3027, 0], ["Au", "4j", 0.0987, 0.7989, 0], ["Au", "4j", 0.1994, 0.5997, 0], ["Au", "4k", 0.048, 0.1491, 0.5], ["Au", "4k", 0.1503, 0.4506, 0.5], ["Au", "4k", 0.2532, 0.2518, 0.5], ["Au", "4k", 0.3509, 0.5479, 0.5]], "relaxed_in": "r²SCAN", "starting_structure": "a measured one from the Crystallography Open Database"}, "values": {"log_moment_slope_with_log_volume": 0.26, "hydrostatic_bulk_modulus_GPa": 141}, "ground_state": {"method": "r²SCAN", "program": "dft", "energy_above_hull_meV_per_atom": 6, "magnetic_order": "antiferromagnetic"}, "notes_on_the_results": {"notes": ["With 2% less and more volume (steps of 0.02 in ln V), and the shape and atoms relaxed, in the same magnetic order, the pressure changes by +2.97 and −2.65 GPa, which is a bulk modulus of 141 GPa. Each 1% of volume changes a by 0.34% and c by 0.33%.", "The integral of the spin density's size, which is 1.08 μB per atom, changes by −0.53% when squeezed and by +0.50% when stretched, so d ln m/d ln V is 0.26.", "The remaining notes are on the crystal's structure and ground state.", "Its volume ends 7% larger than in the measured structure from which it began, which is beyond the usual error."]}, "run_times": {"this_property": ["r²SCAN relaxation in a fixed cell, 5 runs (80 atoms, 64 k-points, spin-polarised): from 5.2 min (2 steps) to 11 min (3 steps) on 16 vCPUs, summing to 37 min."]}}